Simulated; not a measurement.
{"formula": "BaTeS3", "space_group": "Pnma", "property": "point defect", "of": {"defect": "interstitial H"}, "method": {"name": "r²SCAN+rVV10 supercell at one k-point, searched from several starting structures in PBEsol, corrected for its size, and set against HSE06's band edges", "program": "VASP 6.6.1, with our DFT code for the band edges and the permittivity, and pydefect 0.10.1 for the correction"}, "notes": ["Charges from +1 to −1 were calculated, in a supercell of 60 atoms whose images lie 10.2 Å apart. There, at one mean-value k-point, away from Γ, VASP relaxed twelve defect structures with PBEsol, and then, with r²SCAN+rVV10, the best at each charge that the defect held. A relaxation stops, often at its first step in the second functional, once it is predicted to gain under 4 meV more in the first or 8 meV in the second, and that gain is counted. One that runs out of steps may have up to 50 meV left. The size correction (after Kumagai and Oba) uses a static permittivity of 11.0 to 17.4 by axis.", "Only its likeliest places were calculated, so a lower one may have been missed. Only the nearest neighbours are listed, so longer bonds may be left out. HSE06 often makes so wide a gap too narrow, by a few tenths of an eV or, in the widest, by over 2 eV, so levels may lie further from one edge or both than is given, and one just inside the true gap may be missed. The edges' error also passes into the formation energies of charged states, and of those with a shallow or localised carrier.", "The remaining notes are on the crystal's structure and ground state.", "The gap in r²SCAN+rVV10 is typically 20 to 30% too narrow, by our tests."], "values": {"host_band_gap_eV": 2.68, "stable_charges": [1, -1], "transition_levels": [{"charges": "+1/-1", "above_valence_band_eV": 1.58, "below_conduction_band_eV": 1.1}], "formation_energy_with_fermi_level_at_valence_band_top_eV": {"+1": -0.07, "0": 1.62, "-1": 3.09}, "formation_energy_with_fermi_level_in_mid_gap_eV": 1.27, "growth_for_these_energies": {"favours_the_defect": "most", "chemical_potentials_from_elements_at_0_K_eV": {"H": -0.71}, "in_equilibrium_with": ["H₂ gas at 1000 K and 1 bar"]}, "capture_of_a_carrier": {"charge_before": -1, "captures": "hole", "zero_phonon_line_eV": 1.47, "relaxation_energy_eV": 0.49, "mean_phonon_energy_meV": null, "huang_rhys_factor": null, "classical_barrier_to_nonradiative_capture_eV": null, "emission_peak_if_radiative_eV": 0.98, "emission_width_at_300_K_eV": 0.39}}, "structure": {"cell": {"a": 7.435, "b": 6.912, "c": 10.981}, "sites": [["Ba", "4c", 0.245, 0.25, 0.0869], ["Te", "4c", 0.4767, 0.25, 0.7552], ["S", "4c", 0.1309, 0.25, 0.5556], ["S", "8d", 0.1232, 0.514, 0.8416]], "relaxed_in": "r²SCAN+rVV10", "starting_structure": "a calculated one from the Materials Project"}, "ground_state": {"method": "r²SCAN+rVV10", "program": "our DFT code", "energy_above_hull_meV_per_atom": 0, "magnetic_order": "none"}, "notes_on_the_results": {"notes": ["Aligned by the mean electrostatic potential, HSE06's valence-band top lies 0.33 eV below r²SCAN+rVV10's, and its conduction-band bottom 0.25 eV above r²SCAN+rVV10's, whose gap is 2.11 eV with the supercell's settings. These values leave out spin–orbit coupling, which narrows the ground state's gap by 0.03 eV. Unless it is said below, a deep level stays put while those edges move, so its depth changes by that edge's shift.", "The level (+1/−1) takes more than one electron at once (negative U), and there the charge 0 lies 0.11 eV higher.", "At a charge of +1, it has 1 S at 1.39 Å. At a charge of −1, it has 1 S at 1.34 Å.", "At a charge of −1 the defect can capture a hole from the valence-band top, which frees 1.47 eV. The atoms then rearrange, by 13.4 amu^½ Å in mass-weighted distance, and give 0.49 eV to phonons, so the emission peaks at 0.98 eV. Of that relaxation, 0.11 eV is the correction for the cell's size, mostly for the ions' polarisation beyond it. The motion and its forces are only those within the cell. An atom moves by 1.5 Å or more, so that distance is too long if a like site lies nearer. By the forces that set off that motion, the phonons' mean energy is 27 meV, and so the Huang–Rhys factor is 18. That makes the band 0.27 eV wide at half its height in the cold, and 0.39 eV at 300 K. The two states' parabolas cross 0.48 eV up, which is the classical barrier to capture without light. Any error in HSE06's gap passes into these energies. This capture is at the level (0/−1), 1.47 eV above the valence-band top and 1.21 eV below the conduction-band bottom. That isn't among the levels above, since the state at a charge of 0 misses being stable by 0.11 eV where it comes nearest. In that state, with one unpaired electron and 72% of the atoms' spin on one Te and one S, it has 1 S at 1.35 Å. One pair of parabolas doesn't describe so long a move, so the phonons' energy, the Huang–Rhys factor and the barrier can't be trusted. In our tests in GaN, this method's emission peaks were 0.15 to 0.9 eV too low.", "H is bonded at −1 as it is at +1, so it isn't a hydride there, and the two electrons are on the host.", "H₂ is taken as no richer than at 1000 K and 1 bar, and all else is at 0 K. Steam and hydrogen's other gaseous compounds are counted only as solids at 0 K, so in a crystal that hydrogen reduces easily the true formation energy is higher. With the Fermi level less than 0.07 eV above the valence-band top its energy is below zero, so it would form until it had pushed the Fermi level back."], "on_the_method": {"known_error": "This sort of defect wasn't checked systematically, but donors' levels deeper than 0.1 eV were 0.4 eV from measured ones on average, and anion vacancies' 0.6 eV; formation energies were 0.5 eV off for Schottky and Frenkel pairs, nearly all in halides, and a like calculation of neutral oxygen vacancies was 0.8 eV off."}}, "run_times": {"this_property": ["Our DFT code, r²SCAN single point, 2 runs (20 atoms): 11 s (24 k-points) and 19 s (72 k-points) on 4 vCPUs (AMD EPYC).", "Our DFT code, r²SCAN single point with band energies, 2 runs (20 atoms, 24 k-points): 7 s (bands at 16 k-points) and 10 s (bands at 44 k-points) on 16 vCPUs (AMD EPYC).", "Our DFT code, r²SCAN single point with band energies (20 atoms, 24 k-points, bands at 14 k-points): 16 s on 4 vCPUs (AMD EPYC).", "Our DFT code, HSE06 single point with band energies (20 atoms, 24 k-points, bands at 3 k-points): 2.4 min on 32 vCPUs (AMD EPYC).", "Our DFT code, r²SCAN single point with band energies (20 atoms, 54 k-points, bands at 4 k-points): 27 s on 4 vCPUs (AMD EPYC).", "Our DFT code, r²SCAN DFPT Γ-point phonons, permittivity and Born charges with their ground state (20 atoms, 36 k-points, 75-point k-mesh for the density and further k-points of its own for the field's response): 2.1 min on 16 vCPUs (AMD EPYC).", "Our DFT code, r²SCAN DFPT Γ-point phonons with their ground state (20 atoms, 96 k-points): 2.2 min on 16 vCPUs (AMD EPYC).", "pydefect, finite-size charge corrections, 13 runs: 2 s each on 4 vCPUs (Intel Xeon), summing to 26 s.", "Its runs, timed or not, include those on the perfect crystal, and any on an element, but not those behind its hull of competing phases."]}}